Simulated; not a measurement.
{"formula": "LaIrPdSn2", "space_group": "P4/nmm", "property": "band gap", "method": {"name": "HSE06, without phonons or spin–orbit coupling", "program": "dft", "known_error": "In our tests HSE06 closed several narrow gaps, of up to 0.3 eV, and an optical one of 0.75 eV. A zero can also be false where the real crystal has a lower symmetry."}, "caution": "The crystal's structure or ground state is in some doubt; see the notes after the results.", "values": {"band_gap_eV": 0.0, "band_gap_with_spin_orbit_eV": null}, "structure": {"origin_choice": 2, "cell": {"a": 4.465, "c": 11.129}, "sites": [["La", "2c", 0.25, 0.25, 0.2395], ["Ir", "2a", 0.75, 0.25, 0], ["Pd", "2c", 0.25, 0.25, 0.6372], ["Sn", "2b", 0.75, 0.25, 0.5], ["Sn", "2c", 0.25, 0.25, 0.8721]], "relaxed_in": "r²SCAN", "starting_structure": "a calculated one from the Open Quantum Materials Database"}, "ground_state": {"method": "r²SCAN", "program": "dft", "energy_above_hull_meV_per_atom": 29, "band_gap_eV": 0.0, "band_gap_with_spin_orbit_eV": 0.0, "magnetic_order": "none"}, "notes_on_the_results": {"notes": ["HSE06 with spin–orbit coupling wasn't run, since so plain a metal would have no gap with it either.", "The remaining notes are on the crystal's structure and ground state.", "The crystal lies 29 meV per atom above another structure of this formula, one from OQMD in space group P2_1/m."]}, "run_times": {"this_property": ["HSE06 single point with band energies (10 atoms, 72 k-points, bands at 5 k-points): 48 s on 16 vCPUs (Intel Xeon)."]}}